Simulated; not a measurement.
{"formula": "Cs2SiH5F", "space_group": "I4mm", "property": "relaxed structure and formation energy", "method": {"name": "r²SCAN", "program": "dft", "known_error": "On compounds other than oxides and halides in our tests, it missed measured formation enthalpies by 0.06 eV per atom and volumes by 1.6% on average. Its competing phases and elements may have used any of our builds. Put on one zero, their energies agreed within 0.13 meV per atom in nine of ten, but about one magnetic run in fifty ended in another state."}, "notes": ["A learned potential took the relaxation's first steps, and DFT finished it. No distortion of lower symmetry was looked for, except any that an order of spins or orbitals brings, so the crystal may be unstable against one.", "The hull is built from a list of measured and predicted phases of these elements, in the same method. Most of those were relaxed by a learned potential and then loosely by DFT, which in a few left the potential's cell as it was.", "The formation energy leaves out zero-point energy, which matters with so much hydrogen.", "A label such as H1 counts that element's sites, in the structure's order.", "The formation energy is relative to bcc Cs, diamond Si, H₂ molecules and F₂ molecules.", "Our list of phases has no other structure of this formula, so none was compared.", "The gap in r²SCAN is typically 20 to 30% too narrow, by our tests."], "values": {"formation_energy_eV_per_atom": -0.809, "energy_above_hull_meV_per_atom": 0, "cohesive_energy_eV_per_atom": 2.87, "band_gap_eV": 3.4, "gap_is_direct": false, "least_direct_gap_eV": 3.73, "density_g_per_cm3": 3.3, "volume_Å3_per_atom": 17.76, "magnetic_order": "none", "dimensions_of_bonding": 3, "is_polar": true, "nearest_neighbours_Å": {"Si–H": 1.58, "Si–F": 1.78, "Cs–H": 3.06}, "neighbours": {"Cs": "10 H (4 at 3.06, 2 at 3.08 and 4 at 3.14 Å) and 2 F at 3.08 Å (F–Cs–F 163°)", "Si": "5 H (1 at 1.58 and 4 at 1.59 Å) and 1 F at 1.78 Å [SiH₅F octahedron]", "H1": "1 Si at 1.58 Å and 4 Cs at 3.08 Å", "H2": "1 Si at 1.59 Å and 4 Cs (2 at 3.06 and 2 at 3.14 Å)", "F": "1 Si at 1.78 Å and 4 Cs at 3.08 Å"}, "shortest_distances_of_other_pairs_Å": {"Cs–Si": 3.69}, "lowest_mixture_of_other_formulas": [{"formula": "Cs2SiH6", "space_group": "Fm-3m", "share_of_atoms": 0.833, "formation_energy_eV_per_atom": -0.285, "structure_is_by_analogy": true}, {"formula": "Cs2SiF6", "space_group": "Fm-3m", "share_of_atoms": 0.167, "formation_energy_eV_per_atom": -3.43, "structure_is_from": "the Materials Project"}], "energy_above_that_mixture_meV_per_atom": 0}, "structure": {"cell": {"a": 6.086, "c": 8.633}, "sites": [["Cs", "4b", 0, 0.5, 0], ["Si", "2a", 0, 0, 0.2408], ["H", "2a", 0, 0, 0.0573], ["H", "8c", 0.1847, 0.1847, 0.243], ["F", "2a", 0, 0, 0.4472]], "relaxed_in": "r²SCAN", "before_relaxation": {"source": "a calculated one from the Alexandria database", "space_group": "I4mm", "cell": {"a": 6.151, "c": 8.734}, "sites": [["Cs", "4b", 0, 0.5, 0], ["Si", "2a", 0, 0, 0.2381], ["H", "2a", 0, 0, 0.0557], ["H", "8c", 0.1839, 0.1839, 0.2412], ["F", "2a", 0, 0, 0.4468]]}}, "notes_on_the_results": {"notes": ["The relaxed crystal is itself among the listed phases, one from Alexandria.", "No moments survive from a start with parallel spins.", "The band gap is indirect, from the zone-boundary point k = (0, 0, 1) to Γ. The least direct gap lies at Γ. Here k is in the reciprocal axes of the conventional cell."]}, "run_times": {"relaxation_and_ground_state": ["The learned potential PET-MAD, first guess at the structure, which DFT may not use (9 atoms): 15 s on 4 vCPUs (AMD EPYC).", "r²SCAN single point, 2 runs (9 atoms): 7 s (6×6×6 k-mesh) and 9 s (75 k-points, spin-polarised) on 4 vCPUs.", "r²SCAN relaxation (9 atoms, 75 k-points, 5 steps): 6 s on 4 vCPUs (Intel Xeon).", "r²SCAN single point with band energies, 3 runs (9 atoms, 75 k-points): from 6 s (bands at 12 k-points) to 9 s (bands at 59 k-points) on 4 vCPUs, summing to 21 s.", "Together these used 3.9 vCPU-minutes."]}}